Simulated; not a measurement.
{"formula": "Pd2Ag5", "space_group": "C2/c", "property": "relaxed structure and formation energy", "method": {"name": "r²SCAN", "program": "dft", "known_error": "On alloys and other crystals with few anions or none in our tests, it missed measured formation enthalpies by 0.05 eV per atom and volumes by 1.5% on average. Its competing phases and elements may have used any of our builds. Put on one zero, their energies agreed within 0.13 meV per atom in nine of ten, but about one magnetic run in fifty ended in another state."}, "notes": ["A learned potential took the relaxation's first steps, and DFT finished it. No distortion of lower symmetry was looked for, except any that an order of spins or orbitals brings, so the crystal may be unstable against one.", "The hull is built from a list of measured and predicted phases of these elements, in the same method. Most of those were relaxed by a learned potential and then loosely by DFT, which in a few left the potential's cell as it was.", "In our tests the cohesive energies of 22 transition metals missed by 0.4 eV per atom on average, and a compound carries its elements' errors in proportion.", "The states at the Fermi level are averaged over about 0.1 eV.", "A label such as Ag1 counts that element's sites, in the structure's order.", "The formation energy is relative to fcc Pd (ferromagnetic in r²SCAN, unlike the real metal; the moments lower that metal by about 10 meV per Pd atom) and fcc Ag."], "values": {"formation_energy_eV_per_atom": -0.062, "energy_above_hull_meV_per_atom": 13, "cohesive_energy_eV_per_atom": 3.28, "band_gap_eV": 0.0, "states_at_fermi_level_per_eV_per_atom": 0.27, "unenhanced_sommerfeld_coefficient_mJ_per_K2_per_mol_of_atoms": 0.63, "density_g_per_cm3": 10.79, "volume_Å3_per_atom": 16.53, "magnetic_order": "none", "dimensions_of_bonding": 3, "is_polar": false, "nearest_neighbours_Å": {"Ag–Ag": 2.83, "Pd–Ag": 2.83}, "neighbours": {"Pd": "10 Ag at 2.83 to 2.88 Å and 2 Pd at 2.83 and 2.88 Å [anticuboctahedron]", "Ag1": "6 Pd (2 at 2.83 and 4 at 2.86 Å) and 6 Ag (2 at 2.83 and 4 at 2.87 Å) [anticuboctahedron]", "Ag2": "4 Pd (1 at 2.83, 1 at 2.84 and 2 at 2.85 Å) and 8 Ag at 2.83 to 2.93 Å [anticuboctahedron]", "Ag3": "9 Ag at 2.83 to 2.90 Å and 3 Pd (1 at 2.85 and 2 at 2.88 Å) [anticuboctahedron]"}, "lowest_mixture_of_other_formulas": [{"formula": "PdAg3", "space_group": "P4/mmm", "share_of_atoms": 0.816, "formation_energy_eV_per_atom": -0.075, "structure_is_by_analogy": true}, {"formula": "Pd4Ag5", "space_group": "C2/m", "share_of_atoms": 0.184, "formation_energy_eV_per_atom": -0.076, "structure_is_from": "Alexandria"}], "energy_above_that_mixture_meV_per_atom": 13}, "structure": {"cell": {"a": 12.715, "b": 4.934, "c": 7.388, "beta": 92.62}, "sites": [["Pd", "8f", 0.071, 0.1683, 0.1076], ["Ag", "4e", 0, 0.6719, 0.25], ["Ag", "8f", 0.1402, 0.3305, 0.4633], ["Ag", "8f", 0.2143, 0.1648, 0.8222]], "relaxed_in": "r²SCAN", "before_relaxation": {"source": "a calculated one from the Alexandria database", "space_group": "C2/c", "cell": {"a": 12.874, "b": 5.009, "c": 7.438, "beta": 92.43}, "sites": [["Pd", "8f", 0.0707, 0.1661, 0.1076], ["Ag", "4e", 0, 0.6701, 0.25], ["Ag", "8f", 0.1402, 0.3324, 0.4632], ["Ag", "8f", 0.2143, 0.1628, 0.8221]]}}, "notes_on_the_results": {"notes": ["Another structure of this formula, one from Alexandria in space group C2/m, lies 12 meV per atom below the crystal. That structure has a formation energy of −0.075 eV per atom and 16.5 Å³ per atom, and is listed with 7 atoms in its primitive cell. On its own mesh of k-points, that structure's gap is zero in r²SCAN.", "No lower state came from starting with parallel spins."]}, "run_times": {"relaxation_and_ground_state": ["The learned potential PET-MAD, first guess at the structure, which DFT may not use (14 atoms): 13 s on 4 vCPUs (AMD EPYC).", "r²SCAN single point, 2 runs (14 atoms): 33 s (162 k-points, light settings) and 42 s (45 k-points, spin-polarised) on 4 vCPUs (Intel Xeon).", "r²SCAN single point, 3 runs (14 atoms): from 20 s (162 k-points, spin-polarised, light settings) to 37 s (384 k-points) on 16 vCPUs (Intel Xeon), summing to 80 s.", "r²SCAN relaxation, 2 runs (14 atoms, 4 steps): 25 s (162 k-points) and 29 s (384 k-points) on 16 vCPUs (Intel Xeon).", "r²SCAN single point with band energies (14 atoms, 192 k-points, bands at 264 k-points): 42 s on 16 vCPUs (Intel Xeon).", "Together these used 53 vCPU-minutes."]}}